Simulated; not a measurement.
{"formula": "Pd2AuTe3", "space_group": "P-3m1", "property": "Mössbauer parameters", "of": {"nucleus": "197Au"}, "method": {"name": "r²SCAN", "program": "dft", "known_error": "Those of linear gold(I) were 11 to 38% too small, and those of square-planar gold(III) up to 1.9 mm/s off, most of all where the measured one is near zero."}, "notes": ["Spin–orbit coupling is left out, which can move the gradients at and beside Au and Te. In our tests it moved some heavy elements' by next to nothing, and Bi's in Bi₂Se₃ by over half."], "structure": {"cell": {"a": 7.99, "c": 5.128}, "sites": [["Pd", "1a", 0, 0, 0], ["Pd", "3e", 0.5, 0, 0], ["Au", "2d", "1/3", "2/3", 0.335], ["Te", "6i", 0.1762, 0.8238, 0.7413]], "relaxed_in": "r²SCAN", "starting_structure": "a calculated one from the Alexandria database"}, "values": {"sites": {"Au": {"isomer_shift_mm_per_s": null, "quadrupole_splitting_mm_per_s": -0.52, "Vzz_1e21_V_per_m2": -4.88, "asymmetry": 0, "Vzz_axis": "along c"}}}, "ground_state": {"method": "r²SCAN", "program": "dft", "energy_above_hull_meV_per_atom": 66, "magnetic_order": "none"}, "notes_on_the_results": {"notes": ["The parameters are for atoms at rest. Velocities are for the γ ray of 77.3 keV. The splitting has the sign of eQVzz, for the ground level's tabulated quadrupole moment Q of +547 mb (Stone, IAEA, INDC(NDS)-0833, 2021).", "At Au the isomer shift comes out as +0.21 mm/s.", "By Löwdin's projections in the DFT code, Au's d orbitals hold 9.77 electrons, and dxy + dx²−y² − (dxz + dyz)/2 − dz² is +0.02, with z along the axis of Vzz. These counts move charge from anions to cations, so they compare only between sites with like neighbours, and to about 0.03 electron. A positive imbalance makes Vzz more positive, but uneven p orbitals, which aren't counted, often outweigh it.", "The isomer shift is against a source in Pt, from the density at the nucleus by a straight line that is fitted to the measured shifts of 12 sites. It misses those by nearly a fifth of their range, so the shift isn't given as a value."]}, "run_times": {"this_property": ["r²SCAN single point with electric field gradients (12 atoms, 832 k-points): 2.3 min on 4 vCPUs (Intel Xeon).", "r²SCAN single point with electric field gradients on a coarser k-mesh as a check (12 atoms, 480 k-points): 85 s on 4 vCPUs (Intel Xeon).", "r²SCAN single point (12 atoms, 480 k-points): 28 s on 16 vCPUs (Intel Xeon).", "Together these used 22 vCPU-minutes."]}}